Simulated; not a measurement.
{"formula": "TiTa4Nb", "space_group": "P-3m1", "property": "orbital make-up of the electronic states", "method": {"name": "r²SCAN, with Löwdin's projections of the states", "program": "our DFT code", "known_error": "In our tests on 61 crystals, our DFT code and VASP agreed within 0.05 eV on a centre and 1 point on a share nine times in ten, but another choice of orbitals often changes a share by 10 to 60% of itself, and typically moves a centre by 0.1 eV, or by 0.3 for an early metal's d and 0.7 for a metal's p."}, "notes": ["Our DFT code projects the states on free atoms' orbitals, made orthogonal by Löwdin's method, and our own script averages over energy, so counts and shares are approximate.", "A shell's centre is the mean energy of the middle 80% of its filled states, over all its element's atoms, and its marks are the means around their 10% and 90% points. Its count includes its share of the bonds, so a formally empty shell has one too.", "Energies are from the Fermi level, and states are counted down to −17 eV. A shell may have gaps between its marks, so its centre is a mean and needn't be a level. Weight in a distant band can pull a mark far out, and the centre too.", "Densities of states are of both spins, and are converged to about 5%, except beside narrow peaks and in dips. Those at the Fermi level are averaged over about 0.1 eV, so beside a steep edge they take in its tail.", "The rest of the states lies in shells that aren't named, such as most elements' outer s, or in no orbital, as between the atoms. Most metals' empty p shells aren't projected on, so their neighbours' counts and shares take in part of that weight.", "These states are calculated without spin–orbit coupling, which would split Ta 5d."], "caution": "The crystal's structure or ground state is in some doubt; see the notes after the results.", "structure": {"cell": {"a": 4.646, "c": 5.739}, "sites": [["Ti", "1a", 0, 0, 0], ["Ta", "2d", "1/3", "2/3", 0.158], ["Ta", "2d", "1/3", "2/3", 0.6661], ["Nb", "1b", 0, 0, 0.5]], "relaxed_in": "r²SCAN", "starting_structure": "a calculated one from the Alexandria database"}, "values": {"filled_shells": {"Ti 3d": {"electrons_per_atom": 2.8, "centre_eV": -1.28, "lower_mark_eV": -3.3, "upper_mark_eV": -0.2}, "Ta 5d": {"electrons_per_atom": 4.0, "centre_eV": -1.67, "lower_mark_eV": -3.5, "upper_mark_eV": -0.3}, "Nb 4d": {"electrons_per_atom": 4.4, "centre_eV": -1.66, "lower_mark_eV": -3.6, "upper_mark_eV": -0.3}}, "states_at_the_fermi_level_per_eV_per_atom": 1.35, "mean_states_per_eV_per_atom_in_ranges_from_the_fermi_level": {"−1.5 to 0 eV": 1.55, "−0.3 to 0 eV": 1.54, "0 to 0.3 eV": 1.16, "0 to 1.5 eV": 0.71}, "shares_at_the_fermi_level_percent": {"Ta 5d": 51, "Ti 3d": 20, "Nb 4d": 13, "the rest": 16}, "states_at_the_fermi_level_per_eV_per_atom_of_its_element": {"Ti 3d": 1.58, "Ta 5d": 1.04, "Nb 4d": 1.09}}, "ground_state": {"method": "r²SCAN", "program": "our DFT code", "energy_above_hull_meV_per_atom": 40, "magnetic_order": "ferromagnetic", "kind_of_order_is_decided_in_this_method": false}, "notes_on_the_results": {"notes": ["Within 1.5 eV of the Fermi level the density of states, per eV and atom and averaged over about 0.1 eV, is highest (1.83) at −1.35 eV. It stays above half of that from −1.63 to +0.62 eV, which reaches beyond those 1.5 eV. Within 1.5 eV of the Fermi level it is lowest (0.28) at +1.40 eV.", "The remaining notes are on the crystal's structure and ground state.", "The magnetic order is undecided, since the lowest states are too close to rank with confidence. DFT often gives a metal weak moments that the real one lacks, so this one's may not be real."]}, "run_times": {"this_property": ["Our DFT code, r²SCAN single point with density of states, 2 runs (6 atoms, 3,072-point k-mesh for the density of states, spin-polarised): 30 s (486 k-points) and 43 s (1,690 k-points) on 16 vCPUs (AMD EPYC)."]}}